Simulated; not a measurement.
{"formula": "Sr2NCl3", "space_group": "C2/m", "property": "band gap", "method": {"name": "HSE06, without phonons or spin–orbit coupling, but for the values that name the coupling", "program": "dft", "known_error": "In our tests on 150 semiconductors to which it gave 1 to 4 eV, HSE06 missed the measured gap by 0.3 eV on average, and was up to about 1 eV too narrow in ionic ones."}, "notes": ["HSE06's band edges were sought on its k-mesh, at points where the ground state's bands lie at or near their edges, and where its own levels pointed to a narrower gap. So a place that symmetry doesn't fix is usually taken from those bands, and is only rough.", "Coordinates of k are in the reciprocal axes of the conventional cell."], "caution": "The crystal's structure or ground state is in some doubt; see the notes after the results.", "values": {"band_gap_eV": 2.08, "gap_type": "indirect", "valence_top_at": "near k = (0.05, 0.35, 0.49)", "conduction_bottom_at": "near k = (0.97, 0.37, −0.5)", "least_direct_gap_eV": 2.14, "least_direct_gap_at": "zone-boundary point k = (0.5, 0.5, −0.5)", "band_gap_with_spin_orbit_eV": 2.08}, "structure": {"cell": {"a": 16.644, "b": 4.356, "c": 8.078, "beta": 102.96}, "sites": [["Sr", "4i", 0.06, 0, 0.2553], ["Sr", "4i", 0.1773, 0, 0.7314], ["N", "4i", 0.0352, 0, 0.545], ["Cl", "4i", 0.21, 0, 0.1231], ["Cl", "4i", 0.335, 0, 0.5557], ["Cl", "4i", 0.435, 0, 0.1348]], "relaxed_in": "r²SCAN+rVV10", "starting_structure": "a calculated one from the Alexandria database"}, "ground_state": {"method": "r²SCAN+rVV10", "program": "dft", "energy_above_hull_meV_per_atom": 85, "band_gap_eV": 0.92, "magnetic_order": "none"}, "notes_on_the_results": {"notes": ["Spin–orbit coupling doesn't change the gap in r²SCAN on this structure, and so is taken not to change HSE06's.", "The remaining notes are on the crystal's structure and ground state.", "The crystal's relaxation moved far from the starting structure.", "The crystal's relaxation began in space group P-1 with 12 atoms in the primitive cell, and ended within 0.03 Å of the higher symmetry of space group C2/m."]}, "run_times": {"this_property": ["HSE06 single point with band energies (12 atoms, 72 k-points, bands at 7 k-points): 26 s on 32 vCPUs (Intel Xeon).", "r²SCAN single point (12 atoms, 48 k-points): 16 s on 4 vCPUs (Intel Xeon).", "r²SCAN single point (12 atoms, 144 k-points): 11 s on 16 vCPUs (Intel Xeon).", "r²SCAN single point with band energies, 3 runs (12 atoms, 84 k-points): from 7 s (bands at 45 k-points) to 23 s (bands at 236 k-points) on 16 vCPUs, summing to 37 s.", "r²SCAN+SOC single point with band energies (12 atoms, 60 k-points, with a search for the band edges over many further k-points): 13 s on 16 vCPUs (AMD EPYC).", "Together these used 31 vCPU-minutes.", "Of these, the runs added for a study of the band edges with spin–orbit coupling (methods run: r²SCAN, r²SCAN+SOC) used 17 vCPU-minutes.", "A calculation may also rest on runs that weren't added for it."]}}